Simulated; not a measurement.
{"formula": "Y2Pd3GaAl4", "space_group": "P-4m2", "property": "plasma frequency and Fermi velocity", "method": {"name": "r²SCAN", "program": "The DFT code and BoltzTraP2 26.3.1", "known_error": "In our tests on 28 metals, its plasma frequencies missed the measured ones by 13% in the median and were mostly too high, most of all in the magnets Fe and FeSn, at 1.7 and 2.6 times the measured."}, "notes": ["BoltzTraP2 interpolated the bands from 1768 irreducible k-points. The sums over the Fermi surface are at 300 K, without spin–orbit coupling. The plasma frequency is Drude's, unscreened. All electrons are taken to have one mean free path λ, which isn't calculated. Correlations that make electrons heavier are left out."], "values": {"plasma_frequency_eV": 4.88, "rms_fermi_velocity_1e5_m_per_s": 5.38, "resistivity_times_mean_free_path_1e-16_ohm_m2": 12.1, "lowest_plasma_frequency_eV": 3.16, "highest_plasma_frequency_eV": 5.55, "resistivity_times_mean_free_path_along_best_axis_1e-16_ohm_m2": 9.32, "resistivity_times_mean_free_path_along_worst_axis_1e-16_ohm_m2": 30.6}, "structure": {"cell": {"a": 4.189, "c": 10.545}, "sites": [["Y", "2g", 0, 0.5, 0.251], ["Pd", "1a", 0, 0, 0], ["Pd", "2g", 0, 0.5, 0.6313], ["Ga", "1b", 0.5, 0.5, 0], ["Al", "1c", 0.5, 0.5, 0.5], ["Al", "1d", 0, 0, 0.5], ["Al", "2g", 0, 0.5, 0.8619]], "relaxed_in": "r²SCAN", "starting_structure": "a calculated one from the Alexandria database"}, "ground_state": {"method": "r²SCAN", "program": "dft", "energy_above_hull_meV_per_atom": 72, "magnetic_order": "none"}, "notes_on_the_results": {"notes": ["The plasma frequency is 5.55 eV in the ab plane and 3.16 along c, with a root mean square of 4.88. On their own k-mesh, these sums have 0.58 states per eV and atom at the Fermi level.", "The resistivity times λ is 9.32 × 10⁻¹⁶ Ω m² in the ab plane and 30.6 along c, with a harmonic mean of 12.1."]}, "run_times": {"this_property": ["r²SCAN single point with band energies (10 atoms, 256 k-points, bands at 50 k-points): 26 s on 4 vCPUs (AMD EPYC).", "r²SCAN single point with band energies, 9 runs (10 atoms, 256 k-points): from 11 s (bands at 126 k-points) to 31 s (bands at 884 k-points) on 16 vCPUs (AMD EPYC), summing to 2.8 min.", "BoltzTraP2, band interpolation and Boltzmann transport, 5 runs (10 atoms, 7 bands): from 6 s (50 irreducible k-points) to 34 s (1,768 irreducible k-points) on 4 vCPUs (AMD EPYC), summing to 66 s.", "Together these used 51 vCPU-minutes."]}}